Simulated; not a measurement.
{"formula": "C6H18I6N2Pb", "space_group": "P2_1/c", "property": "spin–orbit splittings at the band edges", "method": {"name": "r²SCAN with spin–orbit coupling", "program": "dft", "known_error": "In our tests on 11 semiconductors with no atom heavier than tellurium, r²SCAN's split-off energies were typically 5% under the measured ones (in Carrier and Wei, arXiv:cond-mat/0403409), while its gaps are usually too narrow, and its spin splittings have had only one test against measurement (Sakano et al., arXiv:1205.3005)."}, "notes": ["The bands, and so the gap, were made self-consistent with spin–orbit coupling, with no atom moved.", "The crystal has an inversion, which with time reversal keeps every level twofold, so no band's spins are split.", "Coordinates of k are in the reciprocal axes of the conventional cell.", "The remaining notes are on the crystal's structure and ground state.", "Without spin–orbit coupling, the gap in r²SCAN+rVV10 of a halide of Tl or Pb is typically about 10% too narrow.", "With spin–orbit coupling a gap in r²SCAN+rVV10 is usually too narrow, so it needn't be nearer the real one than the gap without."], "caution": "The crystal's structure or ground state is in some doubt; see the notes after the results.", "structure": {"cell": {"a": 13.885, "b": 8.977, "c": 8.468, "beta": 98.3}, "sites": [["N", "4e", 0.1883, 0.047, 0.6083], ["H", "4e", 0.1341, 0.5173, 0.0467], ["H", "4e", 0.1757, 0.1574, 0.5776], ["H", "4e", 0.1854, 0.0388, 0.7294], ["H", "4e", 0.2459, 0.7289, 0.0508], ["H", "4e", 0.2862, 0.0206, 0.4446], ["H", "4e", 0.3019, 0.6782, 0.2426], ["H", "4e", 0.3394, 0.0756, 0.6385], ["H", "4e", 0.4051, 0.6621, 0.5797], ["H", "4e", 0.4092, 0.6838, 0.9487], ["Pb", "2a", 0, 0, 0], ["C", "4e", 0.286, 0.0013, 0.5719], ["C", "4e", 0.3045, 0.6608, 0.1152], ["C", "4e", 0.3987, 0.7176, 0.0685], ["I", "4e", 0.0451, 0.6977, 0.8176], ["I", "4e", 0.2269, 0.0748, 0.0314], ["I", "4e", 0.472, 0.1355, 0.2815]], "relaxed_in": "r²SCAN+rVV10", "starting_structure": "a measured one from the Crystallography Open Database"}, "values": {"r²SCAN_gap_without_the_coupling_eV": 2.57, "r²SCAN_gap_with_the_coupling_eV": 1.74, "valence_top_at": "zone-boundary point k = (0.5, 0, 0)", "conduction_bottom_at": "Γ", "valence_spin_splitting_meV": 0, "valence_spin_splitting_coefficient_α_eV_Å": 0, "conduction_spin_splitting_meV": 0, "conduction_spin_splitting_coefficient_α_eV_Å": 0}, "ground_state": {"method": "r²SCAN+rVV10", "program": "dft", "energy_above_hull_meV_per_atom": 65, "magnetic_order": "none"}, "notes_on_the_results": {"notes": ["Without the coupling, neither edge is a threefold level that lies clear of the other bands, so no split-off energy is given.", "The remaining notes are on the crystal's structure and ground state.", "The ground state's band edges weren't searched for again with spin–orbit coupling, so its gap with that may be too wide."]}, "run_times": {"this_property": ["r²SCAN single point, 2 runs (66 atoms): 9 s (12 k-points) and 20 s (48 k-points) on 16 vCPUs (AMD EPYC).", "r²SCAN single point with band energies, 2 runs (66 atoms, 12 k-points): 15 s (bands at 10 k-points) and 34 s (bands at 43 k-points) on 16 vCPUs (AMD EPYC).", "r²SCAN+SOC single point with band energies (66 atoms, 12 k-points, with a search for the band edges over many further k-points): 63 s on 16 vCPUs (AMD EPYC).", "Together these used 38 vCPU-minutes."]}}